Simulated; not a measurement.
{"formula": "PuP2ClO8", "space_group": "C2/m", "property": "band gap", "method": {"name": "HSE06, without phonons or spin–orbit coupling", "program": "dft", "known_error": "We have no test on such magnets, and in our tests on four magnetic dioxides of actinides HSE06 missed the measured gap by 0.3 eV on average."}, "notes": ["The least direct gap is taken within one spin.", "HSE06's band edges were sought on its k-mesh, at points where the ground state's bands lie at or near their edges, and where its own levels pointed to a narrower gap. So a place that symmetry doesn't fix is usually taken from those bands, and is only rough.", "HSE06 with spin–orbit coupling isn't set up here for magnets.", "Spin–orbit coupling, which is left out, splits a partly filled f shell, and may change this gap markedly.", "Coordinates of k are in the reciprocal axes of the conventional cell.", "The remaining notes are on the crystal's structure and ground state.", "A partly filled 5f shell has several states in r²SCAN, and a calculation can end in one that is up to 0.1 eV per atom above the lowest, with another gap and another ranking of the magnetic orders.", "r²SCAN can give a metal moments that are too large, or that the real one lacks, and can choose the wrong order."], "caution": "The crystal's structure or ground state is in some doubt; see the notes after the results.", "structure": {"cell": {"a": 9.71, "b": 5.659, "c": 8.109, "beta": 108.74}, "sites": [["Pu", "2a", 0, 0, 0], ["P", "4i", 0.2857, 0, 0.786], ["Cl", "2c", 0, 0, 0.5], ["O", "4i", 0.1803, 0, 0.8894], ["O", "4i", 0.202, 0, 0.5845], ["O", "8j", 0.1185, 0.2789, 0.178]], "relaxed_in": "r²SCAN", "starting_structure": "a calculated one from the Alexandria database"}, "values": {"band_gap_eV": 0.78, "gap_type": "indirect", "valence_top_at": "zone-boundary point k = (0, 0, 0.5)", "conduction_bottom_at": "near k = (0, 0.55, 0)", "least_direct_gap_eV": 0.94, "least_direct_gap_at": "zone-boundary point k = (0.5, 0.5, −0.5)", "band_gap_with_spin_orbit_eV": null}, "ground_state": {"method": "r²SCAN", "program": "dft", "energy_above_hull_meV_per_atom": 134, "band_gap_eV": 0.0, "band_gap_with_spin_orbit_eV": 0.0, "magnetic_order": "ferromagnetic"}, "notes_on_the_results": {"notes": ["Both edges belong to the majority spin.", "The structure was relaxed as a metal's, since r²SCAN leaves it no gap.", "The remaining notes are on the crystal's structure and ground state.", "The ground state's moments on plutonium are the spins alone, without the orbital moments that spin–orbit coupling brings. The real moments on plutonium, and their order, may be quite different, or they may vanish.", "r²SCAN puts the filled 5f levels of plutonium too high and the empty ones too low, which can close a gap, and then makes its magnetic order unreliable. Such salts are usually insulators, so the real crystal may well have a gap.", "Spin–orbit coupling takes the ground state's density of states at the Fermi level from 0.08 to 0.16 per eV per atom."]}, "run_times": {"this_property": ["HSE06 single point with band energies, 3 runs (12 atoms, 75 k-points, spin-polarised): from 7.7 min to 10 min (both of those: bands at 10 k-points) on 16 vCPUs (Intel Xeon), summing to 27 min.", "PBEsol+U single point, 2 runs (12 atoms, 15 k-points, spin-polarised): 8 to 18 s each on 4 vCPUs (Intel Xeon).", "PBEsol+U search for the lowest filling of the orbitals (12 atoms, 15 k-points, spin-polarised, light settings): 32 s on 4 vCPUs (Intel Xeon).", "Together these used 7.3 vCPU-hours."]}}